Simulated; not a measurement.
{"formula": "La4GaSe2S", "space_group": "P2/m", "property": "optical response and colour of a metal", "method": {"name": "r²SCAN+rVV10", "program": "dft", "known_error": "In our tests on 21 metals, its reflectance near 633 nm missed the measured one by 4 percentage points in the median, but by 19 to 28 in copper, TiN and AuAl₂, and in an earlier test by 38 in VN."}, "notes": ["The spectrum is that of independent particles, without local fields or spin–orbit coupling. The free electrons' damping isn't calculated, but taken as 0.1 eV. The transitions between bands are smeared by 0.1 eV, and their lifetimes, which would smooth peaks and dips, are left out.", "A reflectance is a flat surface's at normal incidence, and the colour is that of its mirror reflection in daylight. They and ε are means over polarisations. The film is free-standing and has that mean ε, and the sunlight is AM1.5G. The sphere is far smaller than the wavelength, and a value for a range is a mean over photon energy.", "r²SCAN+rVV10 misplaces the f levels of La, so the transitions from or to them are unreliable.", "The lowest plasmon is taken as the first energy at which ε₁ rises through zero with an ε₂ under 2, or under 5 if that zero is sharp. The strongest peak of energy loss can lie far higher. Over 8 eV ε₁ often grazes zero, so the plasmon can be many eV wide, and another zero could have counted. Its energy hasn't been tested against measurement."], "values": {"unscreened_plasma_energy_of_free_electrons_eV": 2.95, "least_unscreened_plasma_energy_over_polarisations_eV": 2.73, "polarisation_of_plasmon_and_onset": "in the direction in which the crystal conducts best", "lowest_plasmon_eV": 11.4, "interband_onset_eV": null, "reflectance_percent": {"450 nm": 25, "550 nm": 28, "633 nm": 37, "650 nm": 39}, "permittivity_at_633_nm": {"ε1": -0.42, "ε2": 6.3}, "interband_ε2": {"0.5 eV": 22, "0.75 eV": 23, "1 eV": 21, "1.25 eV": 16, "1.5 eV": 11, "2 eV": 6.0, "3 eV": 4.2, "5 eV": 6.9}, "plasmonic_quality_−ε1/ε2_at_633_nm": 0.07, "colour_CIELAB": {"L*": 61, "a*": 5, "b*": 8, "C*": 10}, "sunlight_absorbed_by_an_opaque_piece_percent": 57, "daylight_through_a_10_nm_film_percent": 58, "width_of_hyperbolic_range_eV": 0.0, "absorption_of_a_small_sphere_in_water_um2_per_um3": {"400 to 700 nm": 25, "700 to 1350 nm": 11}, "mean_interband_ε2_from_800_to_2500_nm": 19}, "structure": {"cell": {"a": 7.46, "b": 4.262, "c": 7.533, "beta": 109.08}, "sites": [["La", "2m", 0.2535, 0, 0.7607], ["La", "2n", 0.2509, 0.5, 0.2451], ["Ga", "1a", 0, 0, 0], ["Se", "1f", 0, 0.5, 0.5], ["Se", "1g", 0.5, 0, 0.5], ["S", "1e", 0.5, 0.5, 0]], "relaxed_in": "r²SCAN+rVV10", "starting_structure": "a calculated one from the Alexandria database"}, "ground_state": {"method": "r²SCAN+rVV10", "program": "dft", "energy_above_hull_meV_per_atom": 44, "magnetic_order": "none"}, "notes_on_the_results": {"notes": ["The free electrons' plasma energy is 2.95 eV (3.2 at 34° from a, 2.9 along b and 2.7 at 53° from c). The plasmon is given for light polarised in the direction in which the crystal conducts best. That polarisation's ε₁ first rises through zero at 0.66 eV, but with an ε₂ of 20 that is too damped to count as a plasmon. The lowest zero that is sharp, or has little loss, is the plasmon at 11.40 eV.", "Up to 8 eV, the mean ε₂ of the transitions between bands has a local peak of 7.7 at 5.4 eV. For light polarised in the direction in which the crystal conducts best, the ε₂ of the transitions between bands is already over 1 at 0.3 eV, the lowest energy that is looked at, so no onset is given. A clear window, in which it stays under 1 just above the plasmon, is looked for only where the plasmon lies under 5 eV.", "At 633 nm, by axis, ε is −1.7 + 6.5i at 53° from c, −0.54 + 5.3i along b and 0.95 + 7.2i at 34° from a. Depending on the polarisation, the reflectance runs from 34 to 42%, a contrast of 7 points by the unrounded values.", "Between 0.5 and 5 eV, a small sphere of it in water absorbs with its most prominent peak at 1.99 eV, where its cross-section for each volume is 27 μm² per μm³ and ε is −1.3 + 6.2i for the polarisation that absorbs most. By 5 eV that cross-section has risen further, to 35. The sphere's plasmon needs ε₁ near −3.5 and a small ε₂.", "From 0.66 eV to 1.18 eV, ε₁ is negative for one polarisation and positive for another, and that is the widest of several such stretches. But to count as hyperbolic it has to be larger in size than ε₂ in both, and no such range is 0.05 eV wide. Within that stretch it comes nearest at 0.74 eV, where ε is −6.0 + 29i along b and 1.7 + 22i at 28° from c."]}, "run_times": {"this_property": ["r²SCAN+rVV10 single point with independent-particle optics (8 atoms, 250 k-points, 159 bands, k·p interpolation between the k-points): 31 s on 16 vCPUs (AMD EPYC)."]}}